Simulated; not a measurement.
{"formula": "Y3As2Se", "space_group": "Immm", "property": "plasma frequency and Fermi velocity", "method": {"name": "r²SCAN", "program": "The DFT code and BoltzTraP2 26.3.1", "known_error": "In our tests on 28 metals, its plasma frequencies missed the measured ones by 13% in the median and were mostly too high, most of all in the magnets Fe and FeSn, at 1.7 and 2.6 times the measured."}, "notes": ["BoltzTraP2 interpolated the bands from 249 irreducible k-points. The sums over the Fermi surface are at 300 K, without spin–orbit coupling. The plasma frequency is Drude's, unscreened. All electrons are taken to have one mean free path λ, which isn't calculated. Correlations that make electrons heavier are left out."], "values": {"plasma_frequency_eV": 4.14, "rms_fermi_velocity_1e5_m_per_s": 7.89, "resistivity_times_mean_free_path_1e-16_ohm_m2": 23.3, "lowest_plasma_frequency_eV": 3.79, "highest_plasma_frequency_eV": 4.41, "resistivity_times_mean_free_path_along_best_axis_1e-16_ohm_m2": 21.2, "resistivity_times_mean_free_path_along_worst_axis_1e-16_ohm_m2": 27.0}, "structure": {"cell": {"a": 4.103, "b": 5.795, "c": 12.325}, "sites": [["Y", "2a", 0, 0, 0], ["Y", "4i", 0, 0, 0.3268], ["As", "4j", 0.5, 0, 0.1649], ["Se", "2d", 0.5, 0, 0.5]], "relaxed_in": "r²SCAN", "starting_structure": "a calculated one from the Open Quantum Materials Database"}, "ground_state": {"method": "r²SCAN", "program": "dft", "energy_above_hull_meV_per_atom": 0, "magnetic_order": "none"}, "notes_on_the_results": {"notes": ["The plasma frequency is 4.41 eV along b, 4.19 along c and 3.79 along a, with a root mean square of 4.14. On their own k-mesh, these sums have 0.26 states per eV and atom at the Fermi level.", "The resistivity times λ is 21.2 × 10⁻¹⁶ Ω m² along b, 22.3 along c and 27.0 along a, with a harmonic mean of 23.3."]}, "run_times": {"this_property": ["r²SCAN single point with band energies (6 atoms, 320 k-points, bands at 93 k-points): 15 s on 4 vCPUs (AMD EPYC).", "r²SCAN single point with band energies, 2 runs (6 atoms, 320 k-points): 10 s (bands at 320 k-points) and 11 s (bands at 249 k-points) on 16 vCPUs (AMD EPYC).", "BoltzTraP2, band interpolation and Boltzmann transport, 2 runs (6 atoms, 3 bands): 6 s (93 irreducible k-points) and 6 s (249 irreducible k-points) on 4 vCPUs (AMD EPYC).", "Together these used 7.4 vCPU-minutes."]}}